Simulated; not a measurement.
{"formula": "SrCuSF", "space_group": "P4/nmm", "property": "point defect", "of": {"defect": "Mg on Cu's site"}, "method": {"name": "r²SCAN supercell at one k-point, searched from several starting structures in PBEsol, corrected for its size, and set against HSE06's band edges", "program": "VASP 6.6.1, with our DFT code for the band edges and the permittivity, and pydefect 0.10.1 for the correction", "known_error": "Twenty donors' levels were 0.15 eV from measured ones on average, but the seven deeper than 0.1 eV were 0.4 off and the worst 1.4; formation energies were 0.5 eV off for Schottky and Frenkel pairs, nearly all in halides, and a like calculation of neutral oxygen vacancies was 0.8 eV off."}, "notes": ["Charges from +1 to −1 were calculated, in a supercell of 64 atoms whose images lie 11.1 Å apart. There, at one mean-value k-point, away from Γ, VASP relaxed twelve defect structures with PBEsol, and then, with r²SCAN, the best at each charge that the defect held. A relaxation stops, often at its first step in the second functional, once it is predicted to gain under 4 meV more in the first or 8 meV in the second, and that gain is counted. One that runs out of steps may have up to 50 meV left. The size correction (after Kumagai and Oba) uses a static permittivity of 10.9 to 13.3 by axis.", "F₂ is taken as no richer than at 1000 K and 1 bar, and all else is at 0 K.", "The remaining notes are on the crystal's structure and ground state.", "r²SCAN puts Cu's and Ag's filled d levels too high, so such a compound's gap is typically 0.6 to 1.1 eV too narrow, and can close."], "caution": "Some of these results are doubtful; see the notes after them.", "values": {"host_band_gap_eV": 2.87, "stable_charges": null, "transition_levels": [{"charges": "+1/0", "above_valence_band_eV": null, "below_conduction_band_eV": null}, {"charges": "0/-1", "above_valence_band_eV": null, "below_conduction_band_eV": null}], "formation_energy_with_fermi_level_at_valence_band_top_eV": {"+1": 0.48, "0": null, "-1": 5.81}, "formation_energy_with_fermi_level_in_mid_gap_eV": 1.91, "growth_for_these_energies": {"favours_the_defect": "most", "chemical_potentials_from_elements_at_0_K_eV": {"Mg": -2.91, "Cu": 0.0}, "in_equilibrium_with": ["elemental Cu", "solid SrS from the Materials Project", "solid MgF₂ from the Materials Project"]}, "unpaired_electrons": {"+1": 0, "0": 1, "-1": 0}}, "structure": {"origin_choice": 2, "cell": {"a": 3.935, "c": 8.664}, "sites": [["Sr", "2c", 0.25, 0.25, 0.3308], ["Cu", "2a", 0.75, 0.25, 0], ["S", "2c", 0.25, 0.25, 0.8396], ["F", "2b", 0.75, 0.25, 0.5]], "relaxed_in": "r²SCAN", "starting_structure": "a calculated one from the Materials Project"}, "ground_state": {"method": "r²SCAN", "program": "our DFT code", "energy_above_hull_meV_per_atom": 0, "magnetic_order": "none"}, "notes_on_the_results": {"notes": ["Aligned by the mean electrostatic potential, HSE06's valence-band top lies 0.71 eV below r²SCAN's, and its conduction-band bottom 0.10 eV above r²SCAN's, whose gap is 2.06 eV with the supercell's settings. Unless it is said below, a deep level stays put while those edges move, so its depth changes by that edge's shift.", "The charges' crossing (+1/−1) lies 2.67 eV above the valence-band top.", "At a charge of +1, it has 4 S at 2.41 Å and 4 Cu at 2.89 Å, where Cu had 4 S at 2.41 Å and 4 Cu at 2.78 Å. At a charge of −1, it has 4 S at 2.49 to 2.63 Å and 3 Cu at 2.60 to 2.83 Å, where Cu had 4 S at 2.41 Å and 4 Cu at 2.78 Å (of which 2 Cu are now 3.04 to 3.24 Å away), and lies 0.5 Å off the site, and one Cu atom has moved 0.9 Å towards the defect's site. At a charge of 0 the defect has the localised electron. 27% of its orbital is on one Cu, with 27% in all on two S nearby. The Cu's 4 bonds to S, of 2.36 to 2.47 Å, lengthen by between 0.02 and 0.38 Å.", "The following capture's numbers are only for information, and aren't settled, since the energy of one of its two charges isn't. At a charge of 0 the defect can capture a hole from the valence-band top, which frees 2.54 eV. The atoms then move, by 4.6 amu^½ Å in mass-weighted distance, and give 1.06 eV to phonons, so the emission peaks at 1.48 eV. Of that relaxation, 0.21 eV is the correction for the cell's size, mostly for the ions' polarisation beyond it. The motion and its forces are only those within the cell. By the forces that set off that motion, the phonons' mean energy is 26 meV, and so the Huang–Rhys factor is 41. That makes the band 0.39 eV wide at half its height in the cold, and 0.57 eV at 300 K. The two states' parabolas cross 0.52 eV up, which is the classical barrier to capture without light. Any error in HSE06's gap passes into these energies.", "At a charge of 0 the electron is loosely trapped. In our tests such ones came out up to 1.1 eV deeper than in HSE06, so that charge's energy and levels aren't settled.", "These numbers aren't settled, and are only for information. The charges that came out stable are +1, 0 and −1. With the Fermi level at the valence-band top, the formation energy came out at 3.02 eV at a charge of 0. A localised carrier's energy is from an orbital of the distorted cell without it, and moves with its band edge from r²SCAN to HSE06. Counted from the valence-band top, the runs put the level (+1/0) at 2.54 eV and the level (0/−1) at 2.79 eV.", "Only the nearest neighbours are listed, so longer bonds may be left out. HSE06 often makes so wide a gap too narrow, by a few tenths of an eV or, in the widest, by over 2 eV, so levels may lie further from one edge or both than is given, and one just inside the true gap may be missed. The edges' error also passes into the formation energies of charged states, and of those with a shallow or localised carrier."]}, "run_times": {"this_property": ["Our DFT code, r²SCAN single point (8 atoms, 64 k-points): 7 s on 4 vCPUs (AMD EPYC).", "Our DFT code, HSE06 single point (8 atoms, 64 k-points): 14 s on 16 vCPUs (AMD EPYC).", "Our DFT code, r²SCAN single point with band energies (8 atoms, 128 k-points, bands at 4 k-points): 9 s on 4 vCPUs (AMD EPYC).", "Our DFT code, r²SCAN DFPT Γ-point phonons, permittivity and Born charges with their ground state (8 atoms, 100 k-points, further k-points of its own for the field's response): 30 s on 16 vCPUs (AMD EPYC).", "pydefect, finite-size charge corrections, 14 runs: 2 to 3 s each on 4 vCPUs, summing to 30 s.", "Its runs, timed or not, include those on the perfect crystal, and any on an element, but not those behind its hull of competing phases."]}}